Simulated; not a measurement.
{"formula": "Ti6CoNi2", "space_group": "Amm2", "property": "electric field gradients and quadrupole couplings", "method": {"name": "r²SCAN", "program": "our DFT code", "known_error": "In our tests on 74 crystals, 83 quadrupole couplings of various elements lay typically 10% from the measured ones, and within 25% four times in five, though small ones can be far off."}, "notes": ["The gradients are for atoms at rest. Vzz is the tensor's principal value of largest size. A coupling is the size of eQVzz/h, for the isotope's tabulated quadrupole moment Q (Stone, IAEA, INDC(NDS)-0833, 2021). A site's number counts its element's sites in the structure's order.", "The gradient at Ni is less sure than the known error says. In our repeats of gradients over 0.3 × 10²¹ V/m² that passed our other checks, our DFT code's and VASP's sizes differed by over a quarter at 17 of 48 sites of Ni and 12 of 44 of Ir, against 4% of all others.", "The remaining notes are on the crystal's structure and ground state.", "r²SCAN puts the magnetic metals Cr, Fe and Co too low in energy beside many of their compounds, so one that has been made can seem unstable, most of all where that element is among its competing phases."], "caution": "Some of these results are doubtful; see the notes after them.", "structure": {"cell": {"a": 4.054, "b": 11.648, "c": 5.737}, "sites": [["Ti", "2a", 0, 0, 0], ["Ti", "2b", 0.5, 0, 0.33], ["Ti", "4d", 0, 0.1926, 0.395], ["Ti", "4e", 0.5, 0.1277, 0.7523], ["Co", "2a", 0, 0, 0.57], ["Ni", "4e", 0.5, 0.1783, 0.1375]], "relaxed_in": "r²SCAN", "starting_structure": "a calculated one from the Alexandria database"}, "values": {"sites": {"Ti1": {"Vzz_1e21_V_per_m2": -1.38, "asymmetry": 0.61, "isotope": "49Ti", "quadrupole_coupling_size_MHz": 8.24, "highest_NQR_line_MHz": 1.7}, "Ti2": {"Vzz_1e21_V_per_m2": -0.39, "asymmetry": 0.04, "isotope": "49Ti", "quadrupole_coupling_size_MHz": 2.33, "highest_NQR_line_MHz": 0.498}, "Ti3": {"Vzz_1e21_V_per_m2": 0.83, "asymmetry": 0.88, "isotope": "49Ti", "quadrupole_coupling_size_MHz": 4.97, "highest_NQR_line_MHz": 0.976}, "Ti4": {"Vzz_1e21_V_per_m2": -3.43, "asymmetry": 0.05, "isotope": "49Ti", "quadrupole_coupling_size_MHz": 20.5, "highest_NQR_line_MHz": 4.39}, "Co": {"Vzz_1e21_V_per_m2": 1.66, "asymmetry": 0.28, "Vzz_axis": "along b", "isotope": "59Co", "quadrupole_coupling_size_MHz": 16.9, "highest_NQR_line_MHz": 3.59}, "Ni": {"Vzz_1e21_V_per_m2": -2.33, "asymmetry": 0.19, "isotope": "61Ni", "quadrupole_coupling_size_MHz": 9.14, "highest_NQR_line_MHz": 4.6}}}, "ground_state": {"method": "r²SCAN", "program": "our DFT code", "energy_above_hull_meV_per_atom": 83, "magnetic_order": "none"}, "notes_on_the_results": {"notes": ["By Löwdin's projections, Co's d orbitals hold 7.87 electrons, and dxy + dx²−y² − (dxz + dyz)/2 − dz² is +0.03, with z along the axis of Vzz. These counts move charge from anions to cations, so they compare only between sites with like neighbours, and to about 0.03 electron. A positive imbalance makes Vzz more positive, but uneven p orbitals, which aren't counted, often outweigh it.", "At Ti1, Ti2, Ti3, Ti4 and Ni, a coarser mesh of k-points may change the gradient by up to a quarter, or by 0.04 × 10²¹ V/m² where it is small.", "Where the asymmetry is near 1, Vzz's sign and axis say little."]}, "run_times": {"this_property": ["Our DFT code, r²SCAN single point with electric field gradients, 2 runs (9 atoms): 38 s (1,408 k-points) and 97 s (2,800 k-points) on 16 vCPUs (Intel Xeon).", "Our DFT code, r²SCAN single point (9 atoms, 648 k-points): 2.1 min on 4 vCPUs (Intel Xeon).", "Together these used 44 vCPU-minutes."]}}